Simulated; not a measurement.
{"formula": "Li2Ni2PdO6", "space_group": "C2/m", "property": "Bader charges", "method": {"name": "r²SCAN+U (U = 2.4 eV on Ni), with Bader's analysis of the density", "program": "our DFT code", "known_error": "In our tests on over 100 crystals, our DFT code's and VASP's mean charges of an element differed by 0.01 e in the median, and by about 0.3 e at most, in perchlorates, where our DFT code's match a calculation with all the electrons."}, "notes": ["A Bader charge is not an oxidation state: in a salt it's usually smaller, and in an alloy it also counts how the atoms share the space.", "Our own script averages the atoms' charges, and gives any maximum of the density on a bond between two like atoms of a non-metal or metalloid to those atoms.", "The remaining notes are on the crystal's structure and ground state.", "In our tests on oxides, the gap in r²SCAN with a U missed measured ones by 0.5 eV on average, and was about as often too wide as too narrow.", "r²SCAN+U can choose the wrong magnetic order, or give one to a crystal that really has none."], "structure": {"cell": {"a": 5.171, "b": 8.571, "c": 5.127, "beta": 110.41}, "sites": [["Li", "4g", 0, 0.1809, 0], ["Ni", "4h", 0, 0.3364, 0.5], ["Pd", "2c", 0, 0, 0.5], ["O", "4i", 0.2645, 0, 0.2946], ["O", "8j", 0.2179, 0.1783, 0.7212]], "relaxed_in": "r²SCAN+U (U = 2.4 eV on Ni)", "starting_structure": "a calculated one from the Alexandria database"}, "values": {"mean_charges_e": {"Li": 0.91, "Ni": 1.44, "Pd": 1.48, "O": -1.03}, "mean_basin_volumes_Å3": {"Li": 3.0, "Ni": 7.6, "Pd": 10.8, "O": 12.4}}, "ground_state": {"method": "r²SCAN+U", "program": "our DFT code", "energy_above_hull_meV_per_atom": 39, "magnetic_order": "antiferromagnetic"}, "run_times": {"this_property": ["Our DFT code, r²SCAN+U single point with Bader charges (22 atoms, 180 k-points, spin-polarised): 51 s on 16 vCPUs (Intel Xeon)."]}}